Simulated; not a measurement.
{"formula": "AgSnSeF", "space_group": "P4/nmm", "property": "electronic permittivity and Born charges", "method": {"name": "HSE06 perturbation theory, with the ions held, on the structure from r²SCAN", "program": "dft", "known_error": "In our tests of HSE06 on 19 crystals without moments, the electronic permittivity was typically 2% from the measured one, and at worst 35% too low."}, "notes": ["The indices and the reflectance, at normal incidence, hold well below the gap and above the vibrations, and the polarisability is by Clausius and Mossotti's relation. A single permittivity is a mean over directions, and the single index and the reflectance follow from the mean electronic permittivity. The principal indices are listed lowest first, and the birefringence is their spread.", "Tensors have x along a and y in the plane of a and b, and a Born tensor is that of the atom at its site's listed position, with a row for each direction of the field.", "The values leave out spin–orbit coupling.", "The remaining notes are on the crystal's structure and ground state.", "r²SCAN puts Cu's and Ag's filled d levels too high, so such a compound's gap is typically 0.6 to 1.1 eV too narrow, and can close."], "caution": "Some of these results are doubtful; see the notes after them.", "values": {"electronic_permittivity": 9.42, "refractive_index": 3.07, "principal_refractive_indices": [2.65, 3.258, 3.258], "birefringence": 0.609, "reflectance_below_the_gap": 0.259, "electronic_polarisability_Å3_per_formula_unit": 13.7, "electronic_permittivity_tensor": [[10.6, 0, 0], [0, 10.6, 0], [0, 0, 7.02]], "born_charges_e": [{"site": "Ag", "mean": 1.11, "tensor": [[1.15, 0, 0], [0, 1.15, 0], [0, 0, 1.04]]}, {"site": "Sn", "mean": 4.77, "tensor": [[4.94, 0, 0], [0, 4.94, 0], [0, 0, 4.44]]}, {"site": "Se", "mean": -3.1, "tensor": [[-3.67, 0, 0], [0, -3.67, 0], [0, 0, -1.95]]}, {"site": "F", "mean": -2.79, "tensor": [[-2.42, 0, 0], [0, -2.42, 0], [0, 0, -3.52]]}]}, "structure": {"origin_choice": 2, "cell": {"a": 4.059, "c": 9.476}, "sites": [["Ag", "2a", 0.75, 0.25, 0], ["Sn", "2c", 0.25, 0.25, 0.3452], ["Se", "2c", 0.25, 0.25, 0.7984], ["F", "2b", 0.75, 0.25, 0.5]], "relaxed_in": "r²SCAN", "starting_structure": "a calculated one from the Open Quantum Materials Database"}, "ground_state": {"method": "r²SCAN", "program": "dft", "energy_above_hull_meV_per_atom": 88, "magnetic_order": "none"}, "notes_on_the_results": {"notes": ["Where the gap without exact exchange is narrow or closed, as it is here, HSE06's electronic permittivity can be far off.", "The structure's stability wasn't tested in HSE06. In r²SCAN a vibration at Γ is imaginary, at 97i cm⁻¹."]}, "run_times": {"this_property": ["HSE06 single point (8 atoms, 32 k-points): 8 s on 16 vCPUs (Intel Xeon).", "HSE06 DFPT permittivity and Born charges with their ground state (8 atoms, 32 k-points, 256-point k-mesh for the field's response in a reduced basis, 864-point k-mesh for the sum of the electric susceptibility, 18-point k-mesh for the exact exchange in that response): 5.0 min on 32 vCPUs (Intel Xeon).", "Together these used 2.7 vCPU-hours."]}}